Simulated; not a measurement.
{"formula": "CrMoO4", "space_group": "Cmmm", "property": "orbital make-up of the electronic states", "method": {"name": "r²SCAN+U (U = 1 eV on Cr and 2.7 eV on Mo), with Löwdin's projections of the states", "program": "our DFT code", "known_error": "In our tests on eleven compounds of Cr to Ni, VASP's U, which acts on other orbitals than our DFT code's, gave the d states 1 to 9 points more of the valence edge, in one made the lowest empty state another band's, and moved the d states' centre up by up to 0.4 eV and the anion's p down by up to 0.6 in the five where those were compared, while another choice of orbitals often changes a share by 10 to 60% of itself."}, "notes": ["Our DFT code projects the states on free atoms' orbitals, made orthogonal by Löwdin's method, and our own script averages over energy, so counts and shares are approximate.", "A shell's centre is the mean energy of the middle 80% of its filled states, over all its element's atoms, and its marks are the means around their 10% and 90% points. Its count includes its share of the bonds, so a formally empty shell has one too.", "What a shell has below the lowest energy that is counted, as in the 2s bands of N, O and F, is left out, so its count can be short.", "Energies are from the valence-band top, and states are counted down to −12 eV. A shell may have gaps between its marks, so its centre is a mean and needn't be a level. Weight in a distant band can pull a mark far out, and the centre too.", "The U lowers the filled states of the shell that it acts on and raises the empty ones, so these figures depend on its size.", "The shares of the highest filled and the lowest empty state are means over any states that are degenerate with them. Those within 0.3 eV can differ, since a flatter band nearby can outweigh that state.", "The rest of the states lies in shells that aren't named, such as most elements' outer s, or in no orbital, as between the atoms. Most metals' empty p shells aren't projected on, so their neighbours' counts and shares take in part of that weight.", "The remaining notes are on the crystal's structure and ground state.", "The gap in r²SCAN+U may be too narrow, but a U on Mo or W can also open a gap in a crystal that is really a metal.", "r²SCAN+U can choose the wrong magnetic order, or give one to a crystal that really has none."], "caution": "The crystal's structure or ground state is in some doubt; see the notes after the results.", "values": {"filled_shells": {"Cr 3d": {"electrons_per_atom": 4.0, "centre_eV": -2.85, "lower_mark_eV": -6.1, "upper_mark_eV": -0.9}, "Mo 4d": {"electrons_per_atom": 3.5, "centre_eV": -4.76, "lower_mark_eV": -7.0, "upper_mark_eV": -1.0}, "O 2p": {"electrons_per_atom": 4.9, "centre_eV": -4.12, "lower_mark_eV": -6.5, "upper_mark_eV": -1.9}}, "shares_within_0.3_eV_of_the_valence_band_top_percent": {"O 2p": 50, "Cr 3d": 42, "Mo 4d": 5, "the rest": 2}, "shares_within_0.3_eV_of_the_conduction_band_bottom_percent": {"Mo 4d": 71, "Cr 3d": 21, "O 2p": 6, "the rest": 1}, "shares_of_the_highest_filled_state_percent": {"O 2p": 53, "Cr 3d": 45, "the rest": 2}, "shares_of_the_lowest_empty_state_percent": {"Mo 4d": 77, "Cr 3d": 23}, "other_spins_edge_below_the_valence_band_top_eV": 1.27, "other_spins_edge_above_the_conduction_band_bottom_eV": 1.23, "top_and_bottom_have_opposite_spins": false}, "structure": {"cell": {"a": 6.363, "b": 6.484, "c": 3.079}, "sites": [["Cr", "2a", 0, 0, 0], ["Mo", "2c", 0.5, 0, 0.5], ["O", "4h", 0.1997, 0, 0.5], ["O", "4i", 0, 0.3033, 0]], "relaxed_in": "r²SCAN+U (U = 1 eV on Cr and 2.7 eV on Mo)", "starting_structure": "a calculated one from the Materials Project"}, "ground_state": {"method": "r²SCAN+U", "program": "our DFT code", "energy_above_hull_meV_per_atom": 0, "magnetic_order": "ferromagnetic"}, "notes_on_the_results": {"notes": ["The remaining notes are on the crystal's structure and ground state.", "The electrons with a U may settle in several states, and this is the lowest that a search found in this cell.", "A U works against bonds between atoms of Mo or W, and favours moments in their place: in our tests with r²SCAN, it removed the pairs of MoO₂'s measured structure, and took the real La₂Mo₂O₇ from 9 to 67 meV per atom above the hull. Here such atoms have moments and lie near enough to bond, so those moments, the structure and any gap may be false, and the crystal may seem more stable than it is."]}, "run_times": {"this_property": ["Our DFT code, r²SCAN+U single point with density of states (6 atoms, 490 k-points, 2,592-point k-mesh for the density of states, spin-polarised): 17 s on 16 vCPUs (AMD EPYC)."]}}